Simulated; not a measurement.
{"formula": "K3Li(SeO3)2", "space_group": "P-3m1", "property": "relaxed structure and formation energy", "method": {"name": "r²SCAN", "program": "dft", "known_error": "On oxides and halides in our tests, it missed measured formation enthalpies by 0.07 eV per atom and volumes by 1% on average. Its competing phases and elements may have used any of our builds. Put on one zero, their energies agreed within 0.13 meV per atom in nine of ten, but about one magnetic run in fifty ended in another state."}, "notes": ["A learned potential took the relaxation's first steps, and DFT finished it. No distortion of lower symmetry was looked for, except any that an order of spins or orbitals brings, so the crystal may be unstable against one.", "The hull is built from a list of measured and predicted phases of these elements, in the same method. Most of those were relaxed by a learned potential and then loosely by DFT, which in a few left the potential's cell as it was.", "A label such as K1 counts that element's sites, in the structure's order.", "The formation energy is relative to bcc K, bcc Li, trigonal Se and O₂ molecules.", "Our list of phases has no other structure of this formula, so none was compared.", "The gap in r²SCAN is typically 20 to 30% too narrow, by our tests."], "values": {"formation_energy_eV_per_atom": -1.588, "energy_above_hull_meV_per_atom": 40, "cohesive_energy_eV_per_atom": 3.77, "band_gap_eV": 4.55, "gap_is_direct": false, "least_direct_gap_eV": 4.64, "density_g_per_cm3": 3.15, "volume_Å3_per_atom": 16.6, "magnetic_order": "none", "dimensions_of_bonding": 3, "is_polar": false, "nearest_neighbours_Å": {"Se–O": 1.69, "Li–O": 2.29, "K–O": 2.72}, "neighbours": {"K1": "6 O at 2.72 Å", "K2": "9 O (3 at 2.89 and 6 at 2.92 Å), 5 Se (1 at 3.16, 3 at 3.51 and 1 at 3.73 Å) and 3 Li at 3.49 Å", "Li": "6 O at 2.29 Å [LiO₆ octahedron, angles 86 to 94°]", "Se": "3 O at 1.69 Å and 8 K at 3.16 to 3.73 Å", "O": "1 Se at 1.69 Å, 1 Li at 2.29 Å and 4 K (1 at 2.72, 1 at 2.89 and 2 at 2.92 Å)"}, "shortest_distances_of_other_pairs_Å": {"K–Li": 3.45, "K–K": 3.92}, "lowest_mixture_of_other_formulas": [{"formula": "K2SeO3", "space_group": "P-3", "share_of_atoms": 0.75, "formation_energy_eV_per_atom": -1.605, "structure_is_by_analogy": true}, {"formula": "Li2SeO3", "space_group": "C2/c", "share_of_atoms": 0.25, "formation_energy_eV_per_atom": -1.698, "structure_is_by_analogy": true}], "energy_above_that_mixture_meV_per_atom": 40}, "structure": {"cell": {"a": 5.776, "c": 6.894}, "sites": [["K", "1a", 0, 0, 0], ["K", "2d", "1/3", "2/3", 0.3499], ["Li", "1b", 0, 0, 0.5], ["Se", "2d", "1/3", "2/3", 0.8086], ["O", "6i", 0.1798, 0.8202, 0.705]], "relaxed_in": "r²SCAN", "before_relaxation": {"source": "a calculated one from the Alexandria database", "space_group": "P-3m1", "cell": {"a": 5.896, "c": 7.03}, "sites": [["K", "1a", 0, 0, 0], ["K", "2d", "1/3", "2/3", 0.3503], ["Li", "1b", 0, 0, 0.5], ["Se", "2d", "1/3", "2/3", 0.8079], ["O", "6i", 0.1799, 0.8201, 0.706]]}}, "notes_on_the_results": {"notes": ["Through its 6 O, Li shares corners with 6 Se. Through its 3 O, Se shares corners with 3 Li. That count leaves out K.", "No moments survive from a start with parallel spins.", "The band gap is indirect, from A to K. The least direct gap lies at A."]}, "run_times": {"relaxation_and_ground_state": ["The learned potential PET-MAD, first guess at the structure, which DFT may not use (12 atoms): 14 s on 4 vCPUs (Intel Xeon).", "r²SCAN single point, 2 runs (12 atoms): 11 s (243 k-points) and 19 s (4×4×4 k-mesh, spin-polarised) on 4 vCPUs (Intel Xeon).", "r²SCAN relaxation (12 atoms, 4×4×4 k-mesh, 5 steps): 12 s on 4 vCPUs (Intel Xeon).", "r²SCAN single point with band energies, 2 runs (12 atoms, 4×4×4 k-mesh): 14 s (bands at 40 k-points) and 17 s (bands at 18 k-points) on 4 vCPUs (Intel Xeon).", "Together these used 5.8 vCPU-minutes."]}}